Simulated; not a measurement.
{"formula": "CrPd3Cu", "space_group": "C2/c", "property": "orbital make-up of the electronic states", "method": {"name": "r²SCAN, with Löwdin's projections of the states", "program": "our DFT code", "known_error": "In our tests on 61 crystals, our DFT code and VASP agreed within 0.05 eV on a centre and 1 point on a share nine times in ten, but another choice of orbitals often changes a share by 10 to 60% of itself, and typically moves a centre by 0.1 eV, or by 0.3 for an early metal's d and 0.7 for a metal's p."}, "notes": ["Our DFT code projects the states on free atoms' orbitals, made orthogonal by Löwdin's method, and our own script averages over energy, so counts and shares are approximate.", "A shell's centre is the mean energy of the middle 80% of its filled states, over all its element's atoms, and its marks are the means around their 10% and 90% points. Its count includes its share of the bonds, so a formally empty shell has one too.", "Energies are from the Fermi level, and states are counted down to −12 eV, or −17 for Cr 3d. A shell may have gaps between its marks, so its centre is a mean and needn't be a level. Weight in a distant band can pull a mark far out, and the centre too.", "Densities of states are of both spins, and are converged to about 5%, except beside narrow peaks and in dips. Those at the Fermi level are averaged over about 0.1 eV, so beside a steep edge they take in its tail.", "The rest of the states lies in shells that aren't named, such as most elements' outer s, or in no orbital, as between the atoms. Most metals' empty p shells aren't projected on, so their neighbours' counts and shares take in part of that weight.", "The remaining notes are on the crystal's structure and ground state.", "r²SCAN puts the magnetic metals Cr, Fe and Co too low in energy beside many of their compounds, so one that has been made can seem unstable, most of all where that element is among its competing phases.", "A non-collinear magnetic order, of which none was calculated, may be lower.", "r²SCAN can give a metal moments that are too large, or that the real one lacks, and can choose the wrong order."], "structure": {"cell": {"a": 4.624, "b": 13.855, "c": 4.609, "beta": 106.33}, "sites": [["Cr", "4e", 0, 0.1505, 0.25], ["Pd", "4e", 0, 0.5534, 0.25], ["Pd", "4e", 0, 0.7497, 0.25], ["Pd", "4e", 0, 0.9454, 0.25], ["Cu", "4e", 0, 0.3518, 0.25]], "relaxed_in": "r²SCAN", "starting_structure": "a calculated one from the Alexandria database"}, "values": {"filled_shells": {"Cr 3d": {"electrons_per_atom": 4.8, "centre_eV": -1.85, "lower_mark_eV": -4.4, "upper_mark_eV": -0.3}, "Pd 4d": {"electrons_per_atom": 9.4, "centre_eV": -2.88, "lower_mark_eV": -4.7, "upper_mark_eV": -0.8}, "Cu 3d": {"electrons_per_atom": 9.8, "centre_eV": -2.31, "lower_mark_eV": -3.9, "upper_mark_eV": -1.1}}, "states_at_the_fermi_level_per_eV_per_atom": 0.73, "mean_states_per_eV_per_atom_in_ranges_from_the_fermi_level": {"−1.5 to 0 eV": 1.43, "−0.3 to 0 eV": 0.84, "0 to 0.3 eV": 0.55, "0 to 1.5 eV": 0.43}, "shares_at_the_fermi_level_percent": {"Pd 4d": 47, "Cr 3d": 38, "Cu 3d": 4, "the rest": 11}, "states_at_the_fermi_level_per_eV_per_atom_of_its_element": {"Cr 3d": 1.37, "Pd 4d": 0.57, "Cu 3d": 0.15}}, "ground_state": {"method": "r²SCAN", "program": "our DFT code", "energy_above_hull_meV_per_atom": 23, "magnetic_order": "antiferromagnetic"}, "notes_on_the_results": {"notes": ["Within 1.5 eV of the Fermi level the density of states, per eV and atom and averaged over about 0.1 eV, is highest (1.88) at the lower end of that range. Within 1.5 eV of the Fermi level it is lowest (0.35) at +1.10 eV."]}, "run_times": {"this_property": ["Our DFT code, r²SCAN single point with density of states (10 atoms, 648 k-points, 3,840-point k-mesh for the density of states, spin-polarised): 4.1 min on 16 vCPUs (AMD EPYC)."]}}